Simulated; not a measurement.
{"formula": "Ca2Pd4InGe3", "space_group": "P-4m2", "property": "relaxed structure and formation energy", "method": {"name": "r²SCAN", "program": "dft", "known_error": "On alloys and other crystals with few anions or none in our tests, it missed measured formation enthalpies by 0.05 eV per atom and volumes by 1.5% on average. Its competing phases and elements may have used any of our builds. Put on one zero, their energies agreed within 0.13 meV per atom in nine of ten, but about one magnetic run in fifty ended in another state."}, "notes": ["A learned potential took the relaxation's first steps, and DFT finished it. No distortion of lower symmetry was looked for, except any that an order of spins or orbitals brings, so the crystal may be unstable against one.", "The hull is built from a list of measured and predicted phases of these elements, in the same method. Most of those were relaxed by a learned potential and then loosely by DFT, which in a few left the potential's cell as it was.", "In our tests the cohesive energies of 22 transition metals missed by 0.4 eV per atom on average, and a compound carries its elements' errors in proportion.", "The states at the Fermi level are averaged over about 0.1 eV.", "A label such as Pd1 counts that element's sites, in the structure's order.", "Our list of phases has no other structure of this formula, so none was compared."], "structure": {"cell": {"a": 4.273, "c": 10.667}, "sites": [["Ca", "2g", 0, 0.5, 0.2415], ["Pd", "1a", 0, 0, 0], ["Pd", "1b", 0.5, 0.5, 0], ["Pd", "2g", 0, 0.5, 0.6484], ["In", "1c", 0.5, 0.5, 0.5], ["Ge", "1d", 0, 0, 0.5], ["Ge", "2g", 0, 0.5, 0.8768]], "relaxed_in": "r²SCAN", "before_relaxation": {"source": "a calculated one from the Alexandria database", "space_group": "P-4m2", "cell": {"a": 4.204, "c": 11.234}, "sites": [["Ca", "2g", 0, 0.5, 0.2412], ["Pd", "1a", 0, 0, 0], ["Pd", "1b", 0.5, 0.5, 0], ["Pd", "2g", 0, 0.5, 0.6525], ["In", "1c", 0.5, 0.5, 0.5], ["Ge", "1d", 0, 0, 0.5], ["Ge", "2g", 0, 0.5, 0.872]]}}, "values": {"formation_energy_eV_per_atom": -0.7, "energy_above_hull_meV_per_atom": 39, "cohesive_energy_eV_per_atom": 4.16, "band_gap_eV": 0.0, "states_at_fermi_level_per_eV_per_atom": 0.45, "unenhanced_sommerfeld_coefficient_mJ_per_K2_per_mol_of_atoms": 1.07, "density_g_per_cm3": 7.15, "volume_Å3_per_atom": 19.48, "magnetic_order": "none", "dimensions_of_bonding": 3, "is_polar": false, "nearest_neighbours_Å": {"Pd–Ge": 2.44, "Pd–In": 2.66, "Ca–Pd": 3.24}, "neighbours": {"Ca": "8 Pd (4 at 3.24 and 4 at 3.35 Å), 6 Ge (4 at 3.27 and 2 at 3.49 Å) and 2 In at 3.49 Å [1 more Ge at 3.89 Å]", "Pd1 and Pd2": "4 Ge at 2.51 Å, 4 Pd at 3.02 Å and 4 Ca at 3.35 Å", "Pd3": "3 Ge (1 at 2.44 and 2 at 2.66 Å), 2 In at 2.66 Å and 4 Ca at 3.24 Å", "In": "4 Pd at 2.66 Å, 4 Ge at 3.02 Å and 4 Ca at 3.49 Å [distorted cuboctahedron]", "Ge1": "4 Pd at 2.66 Å, 4 In at 3.02 Å and 4 Ca at 3.49 Å [distorted cuboctahedron]", "Ge2": "5 Pd (1 at 2.44 and 4 at 2.51 Å) and 4 Ca at 3.27 Å [1 more Ca at 3.89 Å]"}, "lowest_mixture_of_other_formulas": [{"formula": "Ca5Pd6Ge6", "space_group": "Im-3m", "share_of_atoms": 0.496, "formation_energy_eV_per_atom": -0.825, "structure_is_from": "the Materials Project"}, {"formula": "CaPd2Ge2", "space_group": "I4/mmm", "share_of_atoms": 0.188, "formation_energy_eV_per_atom": -0.729, "structure_is_from": "the Materials Project"}, {"formula": "Pd2In3", "space_group": "P-3m1", "share_of_atoms": 0.167, "formation_energy_eV_per_atom": -0.556, "structure_is_from": "the Materials Project"}, {"formula": "CaPd5Ge3", "space_group": "Pnma", "share_of_atoms": 0.15, "formation_energy_eV_per_atom": -0.67, "structure_is_from": "OQMD"}], "energy_above_that_mixture_meV_per_atom": 39}, "notes_on_the_results": {"notes": ["The formation energy is relative to fcc Ca, fcc Pd (ferromagnetic in r²SCAN, unlike the real metal; the moments lower that metal by about 10 meV per Pd atom), tetragonal In and diamond Ge.", "No lower state came from starting with parallel spins."]}, "run_times": {"relaxation_and_ground_state": ["The learned potential PET-MAD, first guess at the structure, which DFT may not use (10 atoms): 15 s on 4 vCPUs (AMD EPYC).", "r²SCAN single point, 5 runs (10 atoms): from 15 s (192 k-points, light settings) to 31 s (432 k-points) on 4 vCPUs (AMD EPYC), summing to 1.9 min.", "r²SCAN relaxation (10 atoms, 196 k-points, 5 steps): 31 s on 4 vCPUs (AMD EPYC).", "r²SCAN relaxation (10 atoms, 432 k-points, 4 steps): 16 s on 16 vCPUs (AMD EPYC).", "r²SCAN single point with band energies (10 atoms, 256 k-points, bands at 130 k-points): 18 s on 16 vCPUs (AMD EPYC).", "Together these used 20 vCPU-minutes."]}}